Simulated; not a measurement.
{"property": "core-level binding energies and their shifts (XPS)", "surface": "bare CoSi₂(111), ending in a Si–Co–Si trilayer", "species": "N2O (nitrous oxide), adsorbed whole. 1 of its N is bonded to 1 Co and 1 Si of the surface; its O is bonded to 1 Si of the surface.", "structure_from": "r²SCAN+rVV10 in our DFT code relaxed it, after a search with a learned potential. It's the lowest structure found in which the adsorbate stays whole, but the search also met a lower product of a reaction. In that functional it lies at -1.58 eV from the clean slab and the free adsorbate.", "series": ["Core levels after adsorption of oxidants on bare CoSi₂(111), ending in a Si–Co–Si trilayer, changing the oxidant", "Core levels after adsorption of N2O on bare silicides and aluminides, changing the compound"], "slab": "The slab was cut from the bulk crystal, with 3 Si–Co–Si trilayers. The lowest is held at the bulk's places. Here its cell has 54 Si, 27 Co, 2 N and O in all, on 1.10 nm², which makes 0.91 of the added species per nm².", "definition": "A binding energy is the energy that takes one electron out of that atom's core shell, with the other electrons relaxed and the nuclei held, as in the main line of an X-ray photoelectron spectrum (XPS). It counts from the Fermi level. For a shift from a gas, the clean face's work function is added. A shift is this line less the other, so that a positive one is a higher binding energy. Its initial-state part is the change in the depth of the shell's Kohn–Sham level without a hole, and its final-state part is the rest, which is negative where the hole is better screened. Satellites, multiplets and vibrations are left out.", "method": "Plane-wave PAW DFT in VASP 6.6.1, in r²SCAN, RPBE and PBEsol, all on that one structure, with a cutoff of 450 eV, real-space projectors, Gaussian smearing of 0.15 eV, a shifted 3×3 mesh, and the Coulomb kernel cut off across the vacuum. The PAW files are Si_GW, Co, N_GW and O. Each energy is the difference of two self-consistent total energies, with and without the hole (ΔSCF). The hole is spherical and has no spin, and the rest of the core is frozen. The runs have no spin. The electron goes to the Fermi level. Our own classical correction, for a charge and its mirror image with the calculated dipole, takes out the repulsion of the hole's periodic images. Charges are Bader's, from critic2, and count the hole's own. They're only a rough guide to a shift, since a hole makes its atom's basin swell, and the border between two atoms of one element moves easily. So a species' gain of Bader electrons overstates what the hole draws from the slab, most of all where its atom is bonded to the surface. A bond here is a distance within about 0.4 Å of the sum of two covalent radii.", "scale": "The calculation gives only differences, so each functional is made to match one measured line of each element, which no shift depends on: O 1s at 539.9 eV in H2O gas (as given by Ozaki et al., 2016); N 1s at 405.52 eV in NH3 gas (as given by Jana and Herbert, 2023); Co 2p3/2 at 778.06 eV from the Fermi level in CoTe₂ (as given by Shelke et al., 2025); Si 2p3/2 at 107.1 eV in SiH4 gas (our estimate from the 107.3 eV that Ozaki et al., 2016 give for Si 2p, which we take for the doublet's centre).", "known_errors": "Our lab check was on faces of metals, clean and with atoms or small molecules. r²SCAN missed 19 measured shifts of the substrate's own top atoms by 0.07 eV on average, or 20% of their mean size (RPBE by 0.06 eV and PBEsol by 0.06 eV), and by 0.1 at most, and had the right sign in 15 of the 15 of 0.2 eV or more. It missed 34 binding energies by 0.20 eV on average, or 0.05% (RPBE by 0.26 eV and PBEsol by 0.27 eV), and by 0.7 at most. In a change of those from one species or surface to another it missed by 0.29 eV, or 23% of the changes' mean size. That met our own marks. It had no case like this one, with such a species on this sort of substrate, so these values' errors may be larger. The scale of Co is set in a metallic crystal, and carries over to other materials less well. On such scales r²SCAN's binding energies of gases were off from measurements by -0.1 to +0.1 eV for Sn, -1.2 to -0.3 eV for Ti, -1.1 to -0.3 eV for Cr, +0.3 to +0.4 eV for Fe and +0.2 to +0.9 eV for Co (at most 0.3%), and no other element was tested. A distance between such a line and another element's has that error too, and shifts between like compounds should be surer. On the molecules by which we chose the PAW files, r²SCAN's shifts differed on average from those of all-electron PySCF, whose whole core relaxes, by 0.03 eV for O (2%; 8 molecules; 0.05 eV in the final-state part alone), 0.04 eV for N (1%; 8 molecules; 0.02 eV in the final-state part alone), 0.04 eV for Co (5%; 2 molecules; 0.17 eV in the final-state part alone) and 0.18 eV for Si (7%; 6 molecules; 0.11 eV in the final-state part alone). In tests on Al, Cu or Ru, a line moved by 0.02 eV on average and 0.07 at most with the holes twice as far apart, at the same coverage (6 holes, in PBEsol); by 0.01 eV on average and 0.02 at most with a finer k-mesh (6 holes, in PBEsol); by 0.04 eV on average and 0.14 at most with a cutoff of 600 eV and exact projectors (6 holes, in r²SCAN). At the top of a tall species the holes' distance moved one by 0.11 eV. No thicker slab of a metal was tested. No shift of a surface species from a free molecule was checked against measurements, and such a one also has the error of the face's vacuum level. The lines are for this coverage, and include the field of the species in the other cells. In three PBEsol tests outside metals, a quarter of the coverage moved a line by 0.14 to 0.37 eV, or 14 to 27% of the species' change to the vacuum level. A line also depends on its structure: bonds 0.02 Å shorter moved one molecule's Hf 4f by 0.22 eV.", "substrate": {"about": "Its own lines are of a hole in a supercell of 81 atoms of the bulk crystal, at the slab's calculated lattice. The scales' crystals have lattices of their own, so even a pure metal's line can differ a little from the one that sets its scale.", "binding_energy_eV": {"Co 2p3/2": {"r²SCAN": 778.54, "RPBE": 778.61, "PBEsol": 778.59}, "Si 2p3/2": {"r²SCAN": 99.39, "RPBE": 99.5, "PBEsol": 99.58}}, "clean_face's_work_function_eV": {"r²SCAN": 5.29, "RPBE": 5.06, "PBEsol": 5.2}, "work_function_with_the_species_in_r²SCAN_eV": 5.43}, "lines": [{"line": "O 1s", "atom": "O1", "which_is": "O in N2O, bonded to N, and to Si of the surface", "atoms_like_it_with_itself": 1, "bond_lengths_ang": {"N": [1.37], "surface Si": [1.75]}, "height_over_the_clean_face's_outermost_heavy_atom_ang": 1.7, "binding_energy_eV": {"r²SCAN": 531.36, "RPBE": 531.38, "PBEsol": 531.54}, "shifts": [{"from": "free N2O's O bonded to N", "eV": {"r²SCAN": -5.16, "RPBE": -5.21, "PBEsol": -5.08}, "initial-state_part_in_r²SCAN_eV": -0.61, "final-state_part_in_r²SCAN_eV": -4.55}], "in_r²SCAN": {"bader_charge_without_and_with_the_hole_e": [-0.9, -0.59], "species'_gain_of_bader_electrons_with_the_hole": 0.64, "correction_for_the_hole's_images_already_included_eV": -0.01}}, {"line": "N 1s", "atom": "N2", "which_is": "N in N2O, bonded to N, and to Si and Co of the surface", "atoms_like_it_with_itself": 1, "bond_lengths_ang": {"N": [1.25], "surface Si": [1.81], "surface Co": [1.88]}, "height_over_the_clean_face's_outermost_heavy_atom_ang": 1.0, "binding_energy_eV": {"r²SCAN": 398.54, "RPBE": 398.51, "PBEsol": 398.71}, "shifts": [{"from": "free N2O's N bonded to N", "eV": {"r²SCAN": -4.68, "RPBE": -4.7, "PBEsol": -4.56}, "initial-state_part_in_r²SCAN_eV": 0.32, "final-state_part_in_r²SCAN_eV": -5.0}], "in_r²SCAN": {"bader_charge_without_and_with_the_hole_e": [-0.86, -1.0], "species'_gain_of_bader_electrons_with_the_hole": 0.79, "correction_for_the_hole's_images_already_included_eV": 0.0}}, {"line": "N 1s", "atom": "N3", "which_is": "N in N2O, bonded to N and O", "atoms_like_it_with_itself": 1, "bond_lengths_ang": {"N": [1.25], "O": [1.37]}, "height_over_the_clean_face's_outermost_heavy_atom_ang": 1.9, "binding_energy_eV": {"r²SCAN": 399.55, "RPBE": 399.49, "PBEsol": 399.65}, "shifts": [{"from": "free N2O's N bonded to N and O", "eV": {"r²SCAN": -7.75, "RPBE": -7.64, "PBEsol": -7.54}, "initial-state_part_in_r²SCAN_eV": -2.16, "final-state_part_in_r²SCAN_eV": -5.59}], "in_r²SCAN": {"bader_charge_without_and_with_the_hole_e": [0.23, -0.24], "species'_gain_of_bader_electrons_with_the_hole": 0.99, "correction_for_the_hole's_images_already_included_eV": 0.0}}, {"line": "Co 2p3/2", "atom": "Co4", "which_is": "surface Co bonded to 7 Si, and to N of the species", "atoms_like_it_with_itself": 1, "bond_lengths_ang": {"Si": "2.28 to 2.38", "species N": [1.88]}, "height_over_the_clean_face's_outermost_heavy_atom_ang": -0.6, "binding_energy_eV": {"r²SCAN": 778.61, "RPBE": 778.66, "PBEsol": 778.66}, "shifts": [{"from": "the substrate's own line", "eV": {"r²SCAN": 0.07, "RPBE": 0.05, "PBEsol": 0.06}, "initial-state_part_in_r²SCAN_eV": 0.16, "final-state_part_in_r²SCAN_eV": -0.09}], "in_r²SCAN": {"bader_charge_without_and_with_the_hole_e": [-0.82, -0.6], "correction_for_the_hole's_images_already_included_eV": 0.0}}, {"line": "Si 2p3/2", "atom": "Si5", "which_is": "surface Si bonded to 3 Co and Si, and to N of the species", "atoms_like_it_with_itself": 1, "bond_lengths_ang": {"Co": [2.21, 2.24, 2.38], "Si": [2.61], "species N": [1.81]}, "height_over_the_clean_face's_outermost_heavy_atom_ang": 0.1, "binding_energy_eV": {"r²SCAN": 99.51, "RPBE": 99.58, "PBEsol": 99.69}, "shifts": [{"from": "the substrate's own line", "eV": {"r²SCAN": 0.12, "RPBE": 0.08, "PBEsol": 0.11}, "initial-state_part_in_r²SCAN_eV": 0.16, "final-state_part_in_r²SCAN_eV": -0.04}], "in_r²SCAN": {"bader_charge_without_and_with_the_hole_e": [1.06, 0.29], "correction_for_the_hole's_images_already_included_eV": 0.0}}, {"line": "Si 2p3/2", "atom": "Si6", "which_is": "surface Si bonded to 3 Co and 2 Si, and to O of the species", "atoms_like_it_with_itself": 1, "bond_lengths_ang": {"Co": [2.22, 2.28, 2.34], "Si": [2.58, 2.58], "species O": [1.75]}, "height_over_the_clean_face's_outermost_heavy_atom_ang": 0.0, "binding_energy_eV": {"r²SCAN": 99.5, "RPBE": 99.58, "PBEsol": 99.66}, "shifts": [{"from": "the substrate's own line", "eV": {"r²SCAN": 0.11, "RPBE": 0.08, "PBEsol": 0.08}, "initial-state_part_in_r²SCAN_eV": 0.12, "final-state_part_in_r²SCAN_eV": -0.01}], "in_r²SCAN": {"bader_charge_without_and_with_the_hole_e": [1.14, 0.32], "correction_for_the_hole's_images_already_included_eV": 0.0}}], "agreement_of_the_functionals": {"shifts_whose_sign_they_agree_on": 3, "shifts_whose_sign_they_disagree_on": 0, "other_shifts_within_0.1_eV_of_zero_in_one_or_more": 3, "their_mean_span": "0.09 eV, or 3% of the shifts' mean size"}, "clean_face's_top_atoms'_binding_energies_in_r²SCAN_eV": ["Si bonded to 3 Co and 3 Si, 0.0 Å deep: 98.54", "Co bonded to 7 Si, 0.7 Å deep: 778.24", "Si bonded to 4 Co and 3 Si, 1.4 Å deep: 99.23", "Si bonded to 4 Co, 2.9 Å deep: 99.33"], "structure": {"about": "In Å, with z along the outward normal. The atoms with lines are numbered, and the rest of the species and the slab's nearest atoms follow.", "cell_ang": [[11.259, 0.0, 0.0], [-5.629, 9.75, 0.0], [0.0, 0.0, 20.0]], "atoms": ["O1 0.00 0.00 0.00", "N2 2.02 0.48 -0.66", "N3 1.35 -0.06 0.24", "Co4 1.49 1.15 -2.33", "Si5 3.48 0.04 -1.65", "Si6 -0.44 0.13 -1.69", "Co 5.25 1.15 -2.35", "Co -2.27 1.17 -2.40", "Co 3.40 -2.07 -2.42", "Si -0.36 2.25 -3.15", "Si 1.52 -1.00 -3.17", "Si 1.49 3.38 -1.74", "Si 3.38 2.22 -3.15", "Si 1.50 1.17 -4.67", "Co -0.36 -2.08 -2.46", "Si -2.26 -1.00 -3.13", "Si 5.31 -1.03 -3.17"]}, "run_times": ["the ground state of a slab in VASP, in PBEsol and then RPBE and then r²SCAN (84 atoms): 1,688 s on 16 vCPUs (AMD EPYC).", "a core hole of a slab in VASP, in PBEsol and then RPBE and then r²SCAN, 6 runs (84 atoms): 1,508 to 1,961 s each on 16 vCPUs (AMD EPYC, Intel Xeon)."]}